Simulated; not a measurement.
{"formula": "Cs4PbBr6", "space_group": "R-3c", "property": "the gap in a hybrid whose share of exact exchange follows the crystal's screening", "method": {"name": "a dielectric-dependent hybrid, starting from the crystal as relaxed in r²SCAN+rVV10", "program": "dft", "run_in": "DD-r²SCANH with spin–orbit coupling", "in_general": "DD-r²SCANH is r²SCAN with a share 1/ε∞ of exact exchange at every range. Elements beyond Ni bring spin–orbit coupling, except beside some lanthanides. Zero-point motion, narrowing wide gaps by up to 1 eV, is omitted. Allowing for both, over 39 solids (Riemelmoser et al., 2026, Nat. Commun. 17, 8323) its mean error was 0.1 eV for gaps under 4.5 eV and 0.4 above. HSE06 rivals it only below 2 eV. The DFT code gives the permittivity and the levels, and our own scripts find the band edges among them.", "caveats": ["This hybrid has no fitted number, but its authors chose r²SCAN as its base by agreement with measured band gaps, and this crystal may have been among those compared."]}, "structure": {"cell": {"a": 13.597, "c": 17.244}, "sites": [["Cs", "6a", 0, 0, 0.25], ["Cs", "18e", 0.3769, 0, 0.25], ["Pb", "6b", 0, 0, 0], ["Br", "36f", 0.0297, 0.1948, 0.398]], "relaxed_in": "r²SCAN+rVV10", "starting_structure": "a measured one from the Crystallography Open Database"}, "values": {"band_gap_by_DD-r²SCANH_in_eV": 5.35, "excess_of_the_least_direct_gap_over_the_band_gap_by_DD-r²SCANH_in_eV": 0, "electronic_permittivity_by_r²SCAN": 3.01}, "notes_on_the_results": {"notes": ["The DFT code calculated the crystal as relaxed in r²SCAN+rVV10, with no atom moved, in the dielectric-dependent hybrid DD-r²SCANH, which here is r²SCAN with 33.2% exact exchange at every range.", "That share is the inverse of the electronic permittivity, which by perturbation theory in r²SCAN is 3.01, the mean of the principal values 3.00, 3.00 and 3.04.", "Band gap in DD-r²SCANH, with spin–orbit coupling: 5.35 eV, direct, at a point near k = (0, 0, 1.25). Without the coupling the band gap is 6.13 eV. The change that the coupling makes was found on a coarser k-mesh. Here k is in the reciprocal axes of the conventional cell."]}, "run_times": {"this_calculation": ["r²SCAN DFPT permittivity and Born charges with their ground state (22 atoms, 3×3×3 k-mesh, 3×3×3 k-mesh for the density and further k-points of its own for the field's response): 25 s on 16 vCPUs (AMD EPYC).", "r²SCAN-based global hybrid single point (22 atoms, 2×2×2 k-mesh): 79 s on 32 vCPUs (AMD EPYC).", "r²SCAN+SOC single point with band energies (22 atoms, 2×2×2 k-mesh, with a search for the band edges over many further k-points): 17 s on 16 vCPUs (AMD EPYC).", "r²SCAN-based global hybrid single point with band energies (22 atoms, 4 k-points, bands at 2 k-points): 2.1 min on 16 vCPUs (Intel Xeon).", "r²SCAN-based global hybrid+SOC single point with band energies (22 atoms, 4 k-points, bands at 3 k-points): 6.7 min on 32 vCPUs (AMD EPYC).", "Together these used 5.0 vCPU-hours."]}}